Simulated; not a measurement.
{"formula": "Ca2InN", "space_group": "Cmcm", "property": "phonon spectrum", "method": {"name": "harmonic phonons by finite displacements in r²SCAN", "program": "The DFT code for the forces and phonopy 4.13 for the interpolation, with our own scripts for the force constants and sums", "known_error": "In our tests on crystals that r²SCAN makes metals without moments, the entropy at 298 K was typically 2% from the measured one and at worst 13% too low (13 crystals), the highest optical frequency at Γ, without any longitudinal shift, typically 4% and at worst 14% (14), and the zone's boundary wasn't tested."}, "notes": ["The force constants are from frozen waves at 13 distinct wavevectors, on a superlattice that is at least 12 Å across.", "The electrons are smeared by 0.15 eV, which weakens any anomaly that comes from the Fermi surface.", "The sums over the modes are given whether or not the crystal survives to each temperature, and leave out anharmonicity, thermal expansion and the electrons' part.", "The k-points can move a metal's low modes far: in our tests a denser mesh raised one by half in one metal, and made a large imaginary one real in another.", "An instability that the Fermi surface causes between the calculated wavevectors could be missed, as could a weak one to a uniform strain.", "The Debye temperature is that of a Debye spectrum with the same mean frequency, and can lie far from the usual one, which rests on the sound waves.", "The dispersion's lines are in the reciprocal axes of the conventional cell, and run from Γ up to the wave that doubles the primitive cell. A point with * is interpolated, which is least sure for the lowest branches, and can make a real mode imaginary.", "Wavevectors q are in the reciprocal axes of the conventional cell. After ≡ comes the shortest equivalent one."], "values": {"has_imaginary_modes": false, "highest_frequency_cm-1": 497, "optical_frequencies_at_gamma_cm-1": [48, 59, 85, 93, 114, 125, 132, 167, 173, 174, 189, 196, 255, 263, 272, 279, 347, 353, 356, 432, 484], "frequencies_at_zone_boundary_cm-1": {"q = (1, 0, 0) ≡ (0, 1, 0)": [35, 39, 47, 54, 59, 61, 70, 113, 132, 142, 156, 171, 173, 190, 196, 256, 263, 270, 281, 349, 353, 355, 435, 487], "q = (0, 0, 1/2)": [36, 36, 63, 63, 105, 105, 112, 112, 127, 127, 174, 174, 178, 178, 190, 190, 290, 290, 355, 355, 357, 357, 469, 469], "q = (1, 0, 1/2) ≡ (0, 1, 1/2)": [36, 36, 63, 63, 101, 101, 112, 112, 133, 133, 169, 169, 178, 178, 190, 190, 291, 291, 354, 354, 357, 357, 471, 471], "q = (1/2, 1/2, 0)": [36, 51, 62, 66, 110, 145, 156, 158, 173, 174, 198, 199, 203, 204, 245, 253, 260, 262, 282, 282, 353, 354, 489, 489], "q = (1/2, 1/2, 1/2)": [39, 39, 66, 66, 129, 129, 141, 141, 180, 180, 187, 187, 232, 232, 238, 238, 303, 303, 305, 305, 355, 355, 490, 490]}, "dispersion_cm-1": {"(ζ, 0, 0)": {"ζ = 0": [0, 0, 0, 48, 59, 85, 93, 114, 125, 131, 167, 173, 174, 189, 196, 255, 263, 272, 279, 347, 353, 356, 432, 484], "ζ = 1/4*": [30, 51, 52, 59, 99, 109, 115, 130, 152, 162, 182, 187, 199, 202, 230, 253, 259, 264, 274, 311, 380, 410, 437, 474], "ζ = 1/2": [36, 51, 62, 66, 110, 145, 156, 158, 173, 174, 198, 198, 203, 204, 245, 253, 260, 262, 282, 282, 353, 354, 489, 489], "ζ = 3/4*": [30, 50, 54, 65, 100, 106, 110, 142, 152, 152, 183, 184, 198, 200, 233, 253, 260, 269, 275, 309, 381, 410, 438, 473], "ζ = 1": [35, 39, 47, 54, 59, 61, 70, 113, 132, 142, 156, 171, 173, 190, 196, 256, 263, 270, 281, 349, 353, 355, 435, 487]}, "(0, ζ, 0)": {"ζ = 0": [0, 0, 0, 48, 59, 85, 93, 114, 125, 131, 167, 173, 174, 189, 196, 255, 263, 272, 279, 347, 353, 356, 432, 484], "ζ = 1/4*": [10, 14, 18, 48, 59, 83, 91, 114, 127, 132, 166, 173, 173, 189, 196, 255, 263, 272, 279, 347, 353, 356, 432, 484], "ζ = 1/2": [20, 28, 34, 46, 56, 76, 86, 113, 132, 132, 163, 172, 173, 189, 196, 255, 263, 271, 280, 348, 353, 355, 433, 485], "ζ = 3/4*": [29, 40, 43, 49, 54, 67, 77, 113, 132, 138, 158, 171, 173, 190, 196, 256, 263, 270, 280, 348, 353, 355, 434, 486], "ζ = 1": [35, 39, 47, 54, 59, 61, 70, 113, 132, 142, 156, 171, 173, 190, 196, 256, 263, 270, 281, 349, 353, 355, 435, 487]}, "(0, 0, ζ)": {"ζ = 0": [0, 0, 0, 48, 59, 85, 93, 114, 125, 131, 167, 173, 174, 189, 196, 255, 263, 272, 279, 347, 353, 356, 432, 484], "ζ = 1/8*": [20, 25, 42, 47, 63, 85, 90, 114, 131, 132, 165, 170, 173, 186, 194, 253, 260, 284, 285, 353, 353, 356, 433, 483], "ζ = 1/4*": [31, 43, 48, 67, 76, 76, 101, 121, 129, 142, 159, 162, 173, 183, 189, 236, 271, 291, 310, 355, 356, 364, 441, 481], "ζ = 3/8*": [34, 39, 58, 69, 85, 95, 110, 123, 126, 138, 164, 166, 174, 180, 183, 214, 282, 293, 336, 356, 357, 366, 455, 477], "ζ = 1/2": [36, 36, 63, 63, 105, 105, 112, 112, 127, 127, 174, 174, 178, 178, 190, 190, 290, 290, 355, 355, 357, 357, 469, 469]}}, "density_of_states": {"bin_width_cm-1": 25, "percent_of_modes": [0, 9, 8, 3, 6, 9, 10, 10, 6, 3, 7, 7, 3, 2, 4, 3, 2, 2, 3, 4]}, "mean_frequency_cm-1": 211, "mean_frequency_by_element_cm-1": {"Ca": 203, "In": 77, "N": 362}, "debye_temperature_of_the_mean_frequency_K": 405, "widest_gap_cm-1": 0, "zero_point_energy_meV_per_atom": 39.3, "vibrational_free_energy_meV_per_atom": {"50 K": 39, "100 K": 35, "200 K": 17, "298 K": -11, "600 K": -137, "1000 K": -362}, "vibrational_entropy_J_per_K_mol_atoms": {"50 K": 4.2, "100 K": 10.9, "200 K": 22.7, "298 K": 31.2, "600 K": 47.6, "1000 K": 60.2}, "isochoric_heat_capacity_J_per_K_mol_atoms": {"50 K": 6.5, "100 K": 13.4, "200 K": 20.1, "298 K": 22.4, "600 K": 24.3, "1000 K": 24.7}, "isochoric_specific_heat_at_298_K_J_per_g_K": 0.429, "mean_on_site_force_constant_N_per_m": {"Ca": 109, "In": 51, "N": 116}, "rms_displacement_along_one_axis_at_298_K_Å": {"Ca": 0.089, "In": 0.146, "N": 0.091}, "rms_displacement_along_one_axis_at_0_K_Å": {"Ca": 0.049, "In": 0.05, "N": 0.062}, "rms_displacement_by_axis_at_298_K_Å": {"Ca": {"a": 0.085, "b": 0.089, "c": 0.093}, "In": {"a": 0.206, "b": 0.112, "c": 0.097}, "N": {"a": 0.083, "b": 0.093, "c": 0.096}}}, "structure": {"cell": {"a": 3.484, "b": 20.298, "c": 4.972}, "sites": [["Ca", "4c", 0, 0.1217, 0.25], ["Ca", "4c", 0, 0.281, 0.25], ["In", "4c", 0, 0.4617, 0.25], ["N", "4c", 0, 0.6995, 0.25]], "relaxed_in": "r²SCAN", "starting_structure": "a measured one from the Crystallography Open Database"}, "ground_state": {"method": "r²SCAN", "program": "dft", "energy_above_hull_meV_per_atom": 0, "magnetic_order": "none"}, "notes_on_the_results": {"notes": ["The zone's boundary is listed only where a wave doubles the cell. The softest mode there has 97% of its kinetic energy on In, and moves the atoms mostly along a. In moves furthest.", "The spectrum has no gap wider than 6 cm⁻¹."]}, "run_times": {"this_property": ["r²SCAN single point, 23 runs: from 41 s (8 atoms, 512 k-points) to 5.5 min (16 atoms, 256 k-points) on 4 vCPUs, summing to 48 min.", "r²SCAN single point, 11 runs (16 atoms, 256 k-points): 28 to 45 s each on 16 vCPUs, summing to 7.2 min.", "r²SCAN single point (16 atoms, 256 k-points): 4 s on one H100 GPU.", "r²SCAN single point, 39 runs: from 75 s (32 atoms, 128 k-points) to 3.8 min (64 atoms, 64 k-points) on 16 vCPUs (AMD EPYC), summing to 92 min.", "phonopy, phonon spectrum and thermal properties from given force constants (8 atoms): 2 s on 4 vCPUs (AMD EPYC).", "phonopy, phonon density of states from given force constants (8 atoms): 2 s on 4 vCPUs (AMD EPYC).", "phonopy, phonon dispersion from given force constants (8 atoms): 2 s on 4 vCPUs (AMD EPYC).", "Together these used 30 vCPU-hours and 4 s of an H100."]}}